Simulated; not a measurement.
{"formula": "Ca2BiAt", "space_group": "R-3m", "property": "Bader charges", "method": {"name": "r²SCAN+rVV10, with Bader's analysis of the density", "program": "our DFT code", "known_error": "In our tests on over 100 crystals, our DFT code's and VASP's mean charges of an element differed by 0.01 e in the median, and by about 0.3 e at most, in perchlorates, where our DFT code's match a calculation with all the electrons."}, "notes": ["A Bader charge is not an oxidation state: in a salt it's usually smaller, and in an alloy it also counts how the atoms share the space.", "Our own script averages the atoms' charges, and gives any maximum of the density on a bond between two like atoms of a non-metal or metalloid to those atoms.", "The values leave out spin–orbit coupling.", "The remaining notes are on the crystal's structure and ground state.", "Nearly all the compounds of At from which the hull is built are copies of like elements' compounds, so a missing competing phase is likelier than usual.", "Spin–orbit coupling, left out unless a result names it, is strong in At. In our r²SCAN tests it raised four astatides' formation energies by 0.2 eV per At atom, lowered KAtF₄'s by as much, and narrowed the astatides' gaps by up to 0.9 eV.", "The ground state's two gaps alone don't show whether spin–orbit coupling has inverted the bands.", "Without spin–orbit coupling, the gap in r²SCAN+rVV10 of a compound of Pb, Bi or Po can be far wider than the real one, as it is in PbTe and Bi₂Te₃.", "With spin–orbit coupling a gap in r²SCAN+rVV10 is usually too narrow, unless the bands are inverted, so it needn't be nearer the real one than the gap without."], "structure": {"cell": {"a": 4.691, "c": 22.892}, "sites": [["Ca", "6c", 0, 0, 0.265], ["Bi", "3a", 0, 0, 0], ["At", "3b", 0, 0, 0.5]], "relaxed_in": "r²SCAN+rVV10", "starting_structure": "a guess, made by putting other elements into another crystal's structure, with its cell estimated from like compounds, by learned potentials and a fit to DFT's volumes"}, "values": {"mean_charges_e": {"Ca": 1.42, "Bi": -1.98, "At": -0.87}, "mean_basin_volumes_Å3": {"Ca": 16.2, "Bi": 56.1, "At": 57.0}}, "ground_state": {"method": "r²SCAN+rVV10", "program": "our DFT code", "energy_above_hull_meV_per_atom": 17, "magnetic_order": "none"}, "run_times": {"this_property": ["Our DFT code, r²SCAN+rVV10 single point with Bader charges (4 atoms, 256 k-points): 21 s on 4 vCPUs (Intel Xeon)."]}}